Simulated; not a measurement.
{"formula": "LaMg5", "space_group": "P6/mmm", "property": "relaxed structure and formation energy", "method": {"name": "r²SCAN", "program": "dft", "known_error": "On alloys and other crystals with few anions or none in our tests, it missed measured formation enthalpies by 0.05 eV per atom and volumes by 1.5% on average. Its competing phases and elements may have used any of our builds. Put on one zero, their energies agreed within 0.13 meV per atom in nine of ten, but about one magnetic run in fifty ended in another state."}, "notes": ["A learned potential took the relaxation's first steps, and DFT finished it. No distortion of lower symmetry was looked for, except any that an order of spins or orbitals brings, so the crystal may be unstable against one.", "The hull is built from a list of measured and predicted phases of these elements, in the same method. Most of those were relaxed by a learned potential and then loosely by DFT, which in a few left the potential's cell as it was.", "The states at the Fermi level are averaged over about 0.1 eV.", "A label such as Mg1 counts that element's sites, in the structure's order.", "The formation energy is relative to double hcp La and hcp Mg."], "values": {"formation_energy_eV_per_atom": -0.083, "energy_above_hull_meV_per_atom": 35, "cohesive_energy_eV_per_atom": 2.16, "band_gap_eV": 0.0, "states_at_fermi_level_per_eV_per_atom": 0.52, "unenhanced_sommerfeld_coefficient_mJ_per_K2_per_mol_of_atoms": 1.23, "density_g_per_cm3": 2.74, "volume_Å3_per_atom": 26.27, "magnetic_order": "none", "dimensions_of_bonding": 3, "is_polar": false, "nearest_neighbours_Å": {"Mg–Mg": 3.03, "La–Mg": 3.5}, "neighbours": {"La": "18 Mg (6 at 3.50 and 12 at 3.91 Å)", "Mg1": "9 Mg (6 at 3.04 and 3 at 3.50 Å) and 3 La at 3.50 Å", "Mg2": "8 Mg (4 at 3.03 and 4 at 3.04 Å) and 4 La at 3.91 Å [icosahedron]"}, "lowest_mixture_of_other_formulas": [{"formula": "La2Mg17", "space_group": "P6_3/mmc", "share_of_atoms": 0.576, "formation_energy_eV_per_atom": -0.093, "structure_is_from": "the Materials Project"}, {"formula": "LaMg3", "space_group": "Fm-3m", "share_of_atoms": 0.424, "formation_energy_eV_per_atom": -0.152, "structure_is_from": "the Materials Project"}], "energy_above_that_mixture_meV_per_atom": 35}, "structure": {"cell": {"a": 6.057, "c": 4.962}, "sites": [["La", "1a", 0, 0, 0], ["Mg", "2c", "1/3", "2/3", 0], ["Mg", "3g", 0.5, 0, 0.5]], "relaxed_in": "r²SCAN", "before_relaxation": {"source": "a calculated one from the Alexandria database", "space_group": "P6/mmm", "cell": {"a": 6.068, "c": 4.958}, "sites": [["La", "1a", 0, 0, 0], ["Mg", "2c", "1/3", "2/3", 0], ["Mg", "3g", 0.5, 0, 0.5]]}}, "notes_on_the_results": {"notes": ["Learned potentials relaxed some other structures of this formula and put them higher, and DFT didn't calculate them. The nearest is in space group C2/m, and is estimated to lie about 80 meV per atom higher.", "The relaxed crystal is itself among the listed phases, one built by analogy.", "No lower state came from starting with parallel or opposed spins."]}, "run_times": {"relaxation_and_ground_state": ["The learned potential PET-MAD, first guess at the structure, which DFT may not use (6 atoms): 10 s on 4 vCPUs (AMD EPYC).", "r²SCAN single point, 8 runs: from 5 s (6 atoms, 252 k-points, light settings) to 16 s (12 atoms, 126 k-points, spin-polarised, light settings) on 4 vCPUs (AMD EPYC), summing to 70 s.", "r²SCAN single point (12 atoms, 144 k-points, spin-polarised, light settings): 8 s on 16 vCPUs (AMD EPYC).", "r²SCAN relaxation (6 atoms, 392 k-points, 5 steps): 14 s on 4 vCPUs (AMD EPYC).", "r²SCAN single point with band energies (6 atoms, 392 k-points, bands at 136 k-points): 10 s on 4 vCPUs (AMD EPYC).", "Together these used 9.1 vCPU-minutes."]}}